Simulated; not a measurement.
{"formula": "Sc2IrAuC", "space_group": "P4/mmm", "property": "Bader charges", "method": {"name": "r²SCAN, with Bader's analysis of the density", "program": "our DFT code", "known_error": "In our tests on over 100 crystals, our DFT code's and VASP's mean charges of an element differed by 0.01 e in the median, and by about 0.3 e at most, in perchlorates, where our DFT code's match a calculation with all the electrons."}, "notes": ["A Bader charge is not an oxidation state: in a salt it's usually smaller, and in an alloy it also counts how the atoms share the space.", "Our own script averages the atoms' charges, and gives any maximum of the density on a bond between two like atoms of a non-metal or metalloid to those atoms.", "Electrons between the atoms, as in an electride, count as an atom's unless the density has a maximum there.", "The values leave out spin–orbit coupling."], "structure": {"cell": {"a": 4.611, "c": 3.827}, "sites": [["Sc", "2e", 0, 0.5, 0.5], ["Ir", "1a", 0, 0, 0], ["Au", "1c", 0.5, 0.5, 0], ["C", "1b", 0, 0, 0.5]], "relaxed_in": "r²SCAN", "starting_structure": "a calculated one from the Alexandria database"}, "values": {"mean_charges_e": {"Sc": 1.72, "Ir": -0.51, "Au": -1.42, "C": -1.5}, "mean_basin_volumes_Å3": {"Sc": 10.4, "Ir": 21.6, "Au": 27.8, "C": 11.2}}, "ground_state": {"method": "r²SCAN", "program": "our DFT code", "energy_above_hull_meV_per_atom": 82, "magnetic_order": "none"}, "run_times": {"this_property": ["Our DFT code, r²SCAN single point with Bader charges (5 atoms, 1,134 k-points): 14 s on 4 vCPUs (Intel Xeon)."]}}